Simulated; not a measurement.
{"material": "Pb(001) on Ni₂B(101) (CuAl₂ structure)", "family": "metal films on borides", "design": {"metal": "Pb(001)", "substrate": "Ni2B(101)"}, "interface": "Pb(001) on Ni₂B(101) (CuAl₂ structure)", "metal_structure": "fcc", "model": "A clean film on a clean face, at 0 K. It is strained to a common cell with at least six of its atoms to a layer, and never to a smaller one or a multiple of that, even where the two lattices match, so it usually meets the face at many different sites. The work of adhesion is the work to part them, or twice the metal's surface energy if that is less. The contact angle follows from it by the Young–Dupré equation.", "method": "r²SCAN+rVV10 with PAW at 450 eV, in the DFT code. The learned potential PET-MAD searched for the face's reconstruction and the film's placing, and DFT relaxed the lowest that it found, with the ceramic's lower half held and the film's outer layers rigid. There is no dipole correction. Each material's crystal and surface energy, and an insulator's band edges, were calculated once beforehand, and aren't among this design's timed runs.", "check_against_measurements": {"summary": "The work of adhesion was compared with published wetting, mostly read at second hand (Samsonov 1973, Passerone 2006 and 2007, and others). Nearly all is of liquid drops, whose works were divided by 0.78, the median ratio of the liquids' measured tensions to the calculated surface energies. On 18 pairs, changes were 1.21 J/m² off, against 1.36 for predicting none. All 18 were calculated to wet fully, though 13 were measured at over 90°, perhaps on oxidised faces. Each value is then twice the metal's surface energy, whatever the substrate. With one disputed pair, Cu on TiB₂, the method is no better than predicting no change. The height is unchecked. Those pairs are all on TiB₂, ZrB₂ and HfB₂, so the other borides are unchecked, as are films of Sb, Bi and compounds.", "properties": {"work of adhesion": {"bar": "missed, with an error in a change of 1.21 J/m² where at most 0.45 was allowed, and 55% of signs right where 80% were needed", "least_change_taken_as_resolved": "1.3 J/m²"}}}, "work_of_adhesion_J_per_m2": 0.93, "work_to_part_J_per_m2": 2.12, "work_to_part_before_sides_relax_J_per_m2": 2.56, "work_to_part_by_PET_MAD_J_per_m2": 1.69, "given_back_as_sides_relax_J_per_m2": {"film": 0.35, "ceramic": 0.09}, "contact_angle_degrees": 0, "metal_surface_energy_J_per_m2": 0.47, "ceramic_surface_energy_mean_of_both_faces_J_per_m2": 2.85, "first_layer_above_highest_ceramic_atom_angstrom": 1.9, "first_layer_to_nearest_ceramic_atom": {"Pb–Ni": {"least_angstrom": 2.58, "mean_angstrom": 2.64, "film_atoms": 8, "film_atoms_near_the_least": 8, "near_means_within_angstrom": 0.35}, "Pb–B": {"least_angstrom": 2.54, "mean_angstrom": 2.85, "film_atoms": 8, "film_atoms_near_the_least": 5, "near_means_within_angstrom": 0.35}}, "in_the_top_angstrom_of_a_cell_of_the_bare_face": "2 Ni and 1 B", "area_angstrom2": 95.4, "film_principal_strains": [-0.0071, -0.0208], "angle_as_laid_between_film_shortest_in_plane_bond_and_face_shortest_repeat_degrees": 8.1, "k_mesh": [5, 2, 1], "crystals": ["Ni₂B is indexed in I4/mcm, with a = 4.919 Å, c = 4.199 Å, as DFT relaxed it. It started from the Crystallography Open Database's entry 1511265, which PET-MAD relaxed first."], "structure_relaxed_by_PET_MAD": {"cell_angstrom": [[2.978, 3.915, 0.0], [-15.444, 11.746, 0.0], [0.0, 0.0, 29.335]], "elements": ["Ni", "Ni", "Ni", "Ni", "Ni", "Ni", "B", "B", "B", "B", "B", "B", "Ni", "Ni", "Ni", "Ni", "Ni", "Ni", "Ni", "Ni", "Ni", "Ni", "Ni", "Ni", "B", "B", "B", "B", "B", "B", "Ni", "Ni", "Ni", "Ni", "Ni", "Ni", "Ni", "Ni", "Ni", "Ni", "Ni", "Ni", "B", "B", "B", "B", "B", "B", "Ni", "Ni", "Ni", "Ni", "Ni", "Ni", "Ni", "Ni", "Ni", "Ni", "Ni", "Ni", "B", "B", "B", "B", "B", "B", "Ni", "Ni", "Ni", "Ni", "Ni", "Ni", "Ni", "Ni", "Ni", "Ni", "Ni", "Ni", "B", "B", "B", "B", "B", "B", "Ni", "Ni", "Ni", "Ni", "Ni", "Ni", "Ni", "Ni", "Ni", "Ni", "Ni", "Ni", "B", "B", "B", "B", "B", "B", "Ni", "Ni", "Ni", "Ni", "Ni", "Ni", "Pb", "Pb", "Pb", "Pb", "Pb", "Pb", "Pb", "Pb", "Pb", "Pb", "Pb", "Pb", "Pb", "Pb", "Pb", "Pb", "Pb", "Pb", "Pb", "Pb", "Pb", "Pb", "Pb", "Pb", "Pb", "Pb", "Pb", "Pb", "Pb", "Pb", "Pb", "Pb"], "positions_angstrom": [[-7.997, 11.228, 5.5], [-12.06, 11.228, 5.5], [-2.849, 7.312, 5.5], [-6.912, 7.312, 5.5], [2.299, 3.397, 5.5], [-1.764, 3.397, 5.5], [-10.037, 10.737, 5.764], [-14.1, 10.737, 5.764], [-4.889, 6.822, 5.764], [-8.952, 6.822, 5.764], [0.259, 2.906, 5.764], [-3.804, 2.906, 5.764], [-9.038, 8.863, 5.913], [-10.123, 12.778, 5.913], [-3.89, 4.948, 5.913], [-4.975, 8.863, 5.913], [-14.186, 12.778, 5.913], [0.173, 4.948, 5.913], [-7.019, 9.453, 6.981], [-11.082, 9.453, 6.981], [-1.871, 5.538, 6.981], [-5.934, 5.538, 6.981], [-12.167, 13.368, 6.981], [-0.786, 1.622, 6.981], [-11.115, 11.558, 7.244], [-15.178, 11.558, 7.244], [-5.967, 7.643, 7.244], [-10.03, 7.643, 7.244], [-0.819, 3.727, 7.244], [-4.882, 3.727, 7.244], [-9.087, 11.031, 7.56], [-13.15, 11.031, 7.56], [-3.939, 7.116, 7.56], [-8.002, 7.116, 7.56], [1.209, 3.201, 7.56], [-2.854, 3.201, 7.56], [-9.09, 8.955, 8.609], [-10.175, 12.87, 8.609], [-3.942, 5.039, 8.609], [-5.027, 8.955, 8.609], [-14.238, 12.87, 8.609], [0.121, 5.039, 8.609], [-7.053, 8.454, 8.866], [-11.116, 8.454, 8.866], [-1.905, 4.539, 8.866], [-5.968, 4.539, 8.866], [-12.201, 12.37, 8.866], [-0.82, 0.624, 8.866], [-7.111, 10.546, 9.126], [-11.174, 10.546, 9.126], [-1.963, 6.631, 9.126], [-6.026, 6.631, 9.126], [-12.259, 14.461, 9.126], [-0.878, 2.716, 9.126], [-9.164, 11.109, 10.218], [-13.228, 11.113, 10.213], [-4.018, 7.194, 10.231], [-8.08, 7.193, 10.231], [1.128, 3.293, 10.234], [-2.931, 3.276, 10.231], [-8.134, 9.275, 10.466], [-12.198, 9.279, 10.457], [-2.987, 5.354, 10.469], [-7.052, 5.358, 10.459], [-13.284, 13.2, 10.461], [-1.905, 1.452, 10.479], [-10.157, 8.788, 10.736], [-11.245, 12.705, 10.731], [-5.014, 4.876, 10.746], [-6.097, 8.788, 10.742], [0.131, 0.975, 10.742], [-0.947, 4.866, 10.747], [-7.211, 10.62, 11.778], [-11.269, 10.622, 11.77], [-2.071, 6.695, 11.783], [-6.154, 6.7, 11.801], [-12.345, 14.543, 11.763], [-0.993, 2.787, 11.823], [-9.254, 10.122, 12.125], [-10.336, 14.036, 12.121], [-4.115, 6.192, 12.135], [-5.201, 10.121, 12.183], [1.044, 2.293, 12.128], [-0.054, 6.181, 12.18], [-8.175, 8.321, 12.373], [-9.264, 12.239, 12.342], [-3.002, 4.383, 12.387], [-4.142, 8.322, 12.376], [-13.302, 12.233, 12.341], [1.024, 4.393, 12.397], [-10.232, 8.89, 13.526], [-11.282, 12.785, 13.544], [-5.08, 4.942, 13.482], [-6.175, 8.894, 13.571], [0.116, 1.021, 13.511], [-1.006, 4.937, 13.62], [-10.323, 10.926, 13.548], [-11.381, 14.825, 13.539], [-5.174, 7.033, 13.543], [-6.265, 10.935, 13.551], [-0.009, 3.072, 13.589], [-1.095, 7.015, 13.514], [-8.278, 10.508, 13.902], [-12.317, 10.467, 13.903], [-3.154, 6.548, 13.906], [-7.177, 6.58, 13.979], [-13.376, 14.336, 13.887], [-2.015, 2.579, 13.99], [-13.671, 16.101, 15.753], [-10.123, 16.253, 15.604], [-16.921, 18.537, 15.996], [-13.77, 19.285, 16.333], [-20.769, 21.11, 16.127], [-17.448, 21.781, 15.973], [-24.753, 24.148, 15.61], [-21.016, 24.308, 15.66], [-11.577, 17.422, 18.537], [-11.195, 14.056, 18.562], [-15.605, 20.512, 18.808], [-14.994, 17.015, 18.836], [-19.506, 23.436, 18.79], [-18.981, 19.978, 18.772], [-23.276, 26.354, 18.542], [-22.878, 22.949, 18.551], [-13.196, 15.579, 21.358], [-9.777, 16.069, 21.358], [-17.057, 18.516, 21.358], [-13.638, 19.005, 21.358], [-20.918, 21.452, 21.358], [-17.499, 21.942, 21.358], [-24.779, 24.389, 21.358], [-21.36, 24.878, 21.358], [-11.708, 17.537, 23.835], [-11.266, 14.111, 23.835], [-15.568, 20.473, 23.835], [-15.127, 17.048, 23.835], [-19.429, 23.41, 23.835], [-18.988, 19.984, 23.835], [-23.29, 26.346, 23.835], [-22.849, 22.92, 23.835]]}, "structure_relaxed_by_DFT": {"cell_angstrom": [[2.978, 3.915, 0.0], [-15.444, 11.746, 0.0], [0.0, 0.0, 29.335]], "elements": ["Ni", "Ni", "Ni", "Ni", "Ni", "Ni", "B", "B", "B", "B", "B", "B", "Ni", "Ni", "Ni", "Ni", "Ni", "Ni", "Ni", "Ni", "Ni", "Ni", "Ni", "Ni", "B", "B", "B", "B", "B", "B", "Ni", "Ni", "Ni", "Ni", "Ni", "Ni", "Ni", "Ni", "Ni", "Ni", "Ni", "Ni", "B", "B", "B", "B", "B", "B", "Ni", "Ni", "Ni", "Ni", "Ni", "Ni", "Ni", "Ni", "Ni", "Ni", "Ni", "Ni", "B", "B", "B", "B", "B", "B", "Ni", "Ni", "Ni", "Ni", "Ni", "Ni", "Ni", "Ni", "Ni", "Ni", "Ni", "Ni", "B", "B", "B", "B", "B", "B", "Ni", "Ni", "Ni", "Ni", "Ni", "Ni", "Ni", "Ni", "Ni", "Ni", "Ni", "Ni", "B", "B", "B", "B", "B", "B", "Ni", "Ni", "Ni", "Ni", "Ni", "Ni", "Pb", "Pb", "Pb", "Pb", "Pb", "Pb", "Pb", "Pb", "Pb", "Pb", "Pb", "Pb", "Pb", "Pb", "Pb", "Pb", "Pb", "Pb", "Pb", "Pb", "Pb", "Pb", "Pb", "Pb", "Pb", "Pb", "Pb", "Pb", "Pb", "Pb", "Pb", "Pb"], "positions_angstrom": [[-7.997, 11.228, 5.5], [-12.06, 11.228, 5.5], [-2.849, 7.312, 5.5], [-6.912, 7.312, 5.5], [2.299, 3.397, 5.5], [-1.764, 3.397, 5.5], [-10.037, 10.737, 5.764], [-14.1, 10.737, 5.764], [-4.889, 6.822, 5.764], [-8.952, 6.822, 5.764], [0.259, 2.906, 5.764], [-3.804, 2.906, 5.764], [-9.038, 8.863, 5.913], [-10.123, 12.778, 5.913], [-3.89, 4.948, 5.913], [-4.975, 8.863, 5.913], [-14.186, 12.778, 5.913], [0.173, 4.948, 5.913], [-7.019, 9.453, 6.981], [-11.082, 9.453, 6.981], [-1.871, 5.538, 6.981], [-5.934, 5.538, 6.981], [-12.167, 13.368, 6.981], [-0.786, 1.622, 6.981], [-11.115, 11.558, 7.244], [-15.178, 11.558, 7.244], [-5.967, 7.643, 7.244], [-10.03, 7.643, 7.244], [-0.819, 3.727, 7.244], [-4.882, 3.727, 7.244], [-9.087, 11.031, 7.56], [-13.15, 11.031, 7.56], [-3.939, 7.116, 7.56], [-8.002, 7.116, 7.56], [1.209, 3.201, 7.56], [-2.854, 3.201, 7.56], [-9.09, 8.955, 8.609], [-10.175, 12.87, 8.609], [-3.942, 5.039, 8.609], [-5.027, 8.955, 8.609], [-14.238, 12.87, 8.609], [0.121, 5.039, 8.609], [-7.053, 8.454, 8.866], [-11.116, 8.454, 8.866], [-1.905, 4.539, 8.866], [-5.968, 4.539, 8.866], [-12.201, 12.37, 8.866], [-0.82, 0.624, 8.866], [-7.111, 10.546, 9.126], [-11.174, 10.546, 9.126], [-1.963, 6.631, 9.126], [-6.026, 6.631, 9.126], [-12.259, 14.461, 9.126], [-0.878, 2.716, 9.126], [-9.167, 11.108, 10.211], [-13.229, 11.109, 10.208], [-4.02, 7.192, 10.221], [-8.083, 7.19, 10.218], [1.128, 3.286, 10.218], [-2.934, 3.271, 10.222], [-8.136, 9.272, 10.454], [-12.199, 9.276, 10.454], [-2.988, 5.35, 10.457], [-7.056, 5.357, 10.461], [-13.282, 13.194, 10.457], [-1.906, 1.446, 10.471], [-10.158, 8.784, 10.732], [-11.243, 12.697, 10.728], [-5.014, 4.868, 10.74], [-6.097, 8.781, 10.736], [0.134, 0.963, 10.734], [-0.949, 4.86, 10.739], [-7.207, 10.616, 11.759], [-11.267, 10.616, 11.765], [-2.067, 6.692, 11.769], [-6.143, 6.697, 11.782], [-12.335, 14.536, 11.754], [-0.981, 2.78, 11.799], [-9.244, 10.112, 12.095], [-10.323, 14.023, 12.096], [-4.101, 6.182, 12.107], [-5.184, 10.11, 12.131], [1.063, 2.279, 12.087], [-0.032, 6.175, 12.127], [-8.174, 8.31, 12.347], [-9.259, 12.229, 12.336], [-2.995, 4.375, 12.361], [-4.124, 8.31, 12.358], [-13.29, 12.221, 12.332], [1.039, 4.379, 12.366], [-10.214, 8.884, 13.528], [-11.264, 12.784, 13.559], [-5.057, 4.922, 13.481], [-6.159, 8.883, 13.541], [0.133, 1.015, 13.499], [-0.985, 4.923, 13.579], [-10.31, 10.914, 13.531], [-11.369, 14.817, 13.525], [-5.157, 7.015, 13.506], [-6.249, 10.919, 13.518], [0.008, 3.06, 13.548], [-1.076, 6.991, 13.482], [-8.265, 10.498, 13.879], [-12.313, 10.466, 13.894], [-3.134, 6.528, 13.888], [-7.166, 6.568, 13.947], [-13.376, 14.336, 13.865], [-2.009, 2.571, 13.95], [-13.674, 16.12, 15.727], [-10.121, 16.264, 15.598], [-16.94, 18.564, 15.98], [-13.78, 19.322, 16.238], [-20.712, 21.079, 16.079], [-17.425, 21.783, 15.951], [-24.717, 24.131, 15.595], [-20.96, 24.284, 15.63], [-11.645, 17.428, 18.471], [-11.224, 14.072, 18.562], [-15.58, 20.535, 18.716], [-15.022, 17.024, 18.772], [-19.483, 23.504, 18.746], [-18.948, 20.029, 18.711], [-23.251, 26.389, 18.456], [-22.837, 22.993, 18.447], [-13.188, 15.575, 21.208], [-9.768, 16.064, 21.208], [-17.049, 18.511, 21.208], [-13.629, 19.001, 21.208], [-20.91, 21.448, 21.208], [-17.49, 21.937, 21.208], [-24.77, 24.384, 21.208], [-21.351, 24.874, 21.208], [-11.699, 17.532, 23.685], [-11.257, 14.107, 23.685], [-15.56, 20.469, 23.685], [-15.118, 17.043, 23.685], [-19.421, 23.406, 23.685], [-18.979, 19.98, 23.685], [-23.282, 26.342, 23.685], [-22.84, 22.916, 23.685]]}, "work_of_adhesion_is_capped": "The calculated work to part is larger than the metal's own work of cohesion, so the work of adhesion is the latter. The work to part is the interface's, and a margin of under about 0.1 J/m² doesn't settle which would break first.", "run_times": ["search of a film's placings with PET-MAD (140 atoms): 120 s on 16 vCPUs (AMD EPYC).", "r²SCAN+rVV10 relaxation of a slab, 5 runs (32 to 140 atoms): 52 to 656 s each on 16 vCPUs (AMD EPYC, Intel Xeon)."]}